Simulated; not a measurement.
{"formula": "CaRhSb2", "space_group": "R3m", "property": "relaxed structure and formation energy", "method": {"name": "r²SCAN+rVV10", "program": "dft"}, "notes": ["A learned potential took the relaxation's first steps, and DFT finished it. No distortion of lower symmetry was looked for, except any that an order of spins or orbitals brings, so the crystal may be unstable against one.", "The values with spin–orbit coupling rest on a further run, with no atom moved. All the others leave it out.", "The hull is built from a list of measured and predicted phases of these elements, in the same method. Most of those were relaxed by a learned potential and then loosely by DFT, which in a few left the potential's cell as it was.", "In our tests the cohesive energies of 22 transition metals missed by 0.4 eV per atom on average, and a compound carries its elements' errors in proportion.", "The states at the Fermi level are averaged over about 0.1 eV.", "A label such as Sb1 counts that element's sites, in the structure's order.", "The formation energy is relative to fcc Ca, fcc Rh and rhombohedral Sb.", "Our list of phases has no other structure of this formula, so none was compared."], "structure": {"cell": {"a": 4.248, "c": 18.69}, "sites": [["Ca", "3a", 0, 0, 0], ["Rh", "3a", 0, 0, 0.176], ["Sb", "3a", 0, 0, 0.5635], ["Sb", "3a", 0, 0, 0.78]], "relaxed_in": "r²SCAN+rVV10", "before_relaxation": {"source": "a calculated one from the Alexandria database", "space_group": "R3m", "cell": {"a": 4.308, "c": 18.681}, "sites": [["Ca", "3a", 0, 0, 0], ["Rh", "3a", 0, 0, 0.1766], ["Sb", "3a", 0, 0, 0.5638], ["Sb", "3a", 0, 0, 0.7805]]}}, "values": {"formation_energy_eV_per_atom": -0.711, "energy_above_hull_meV_per_atom": 116, "cohesive_energy_eV_per_atom": 4.12, "band_gap_eV": 0.0, "states_at_fermi_level_per_eV_per_atom": 0.39, "unenhanced_sommerfeld_coefficient_mJ_per_K2_per_mol_of_atoms": 0.92, "density_g_per_cm3": 6.59, "volume_Å3_per_atom": 24.34, "magnetic_order": "none", "formation_energy_with_spin_orbit_eV_per_atom": -0.711, "band_gap_with_spin_orbit_eV": 0.0, "states_at_fermi_level_with_spin_orbit_per_eV_per_atom": 0.35, "dimensions_of_bonding": 3, "is_polar": true, "nearest_neighbours_Å": {"Rh–Sb": 2.65, "Ca–Sb": 3.12}, "neighbours": {"Ca": "6 Sb (3 at 3.12 and 3 at 3.24 Å) and 1 Rh at 3.29 Å", "Rh": "6 Sb (3 at 2.65 and 3 at 2.72 Å) and 1 Ca at 3.29 Å", "Sb1": "3 Rh at 2.65 Å and 3 Ca at 3.12 Å", "Sb2": "3 Rh at 2.72 Å and 3 Ca at 3.24 Å"}, "shortest_distances_of_other_pairs_Å": {"Sb–Sb": 3.28}, "lowest_mixture_of_other_formulas": [{"formula": "RhSb2", "space_group": "P2_1/c", "share_of_atoms": 0.375, "formation_energy_eV_per_atom": -0.511, "structure_is_from": "the Materials Project"}, {"formula": "Ca5Sb4", "space_group": "Cmce", "share_of_atoms": 0.321, "formation_energy_eV_per_atom": -1.19, "structure_is_by_analogy": true}, {"formula": "Ca4Rh7Sb6", "space_group": "Im-3m", "share_of_atoms": 0.304, "formation_energy_eV_per_atom": -0.834, "structure_is_from": "Alexandria"}], "energy_above_that_mixture_meV_per_atom": 116}, "notes_on_the_results": {"notes": ["No lower state came from starting with parallel or opposed spins."], "on_the_method": {"known_error": "On compounds with a large volume per atom in our tests, it missed measured formation enthalpies by 0.06 eV per atom and volumes by 1.7% on average. Its competing phases and elements may have used any of our builds. Put on one zero, their energies agreed within 0.13 meV per atom in nine of ten, but about one magnetic run in fifty ended in another state."}}, "run_times": {"relaxation_and_ground_state": ["The learned potential PET-MAD, first guess at the structure, which DFT may not use (4 atoms): 16 s on 4 vCPUs (AMD EPYC).", "r²SCAN+rVV10 single point, 6 runs: from 9 s (4 atoms, 108 k-points, spin-polarised) to 23 s (4 atoms, 338 k-points, spin-polarised, light settings) on 4 vCPUs (Intel Xeon), summing to 86 s.", "r²SCAN+rVV10 single point, 2 runs (8 atoms, 196 k-points, spin-polarised, light settings): 11 to 19 s each on 16 vCPUs (Intel Xeon).", "r²SCAN+rVV10 relaxation (4 atoms, 392 k-points, 5 steps): 16 s on 4 vCPUs (Intel Xeon).", "r²SCAN+rVV10 relaxation (4 atoms, 2,560 k-points, 5 steps): 23 s on 16 vCPUs (Intel Xeon).", "r²SCAN+rVV10 single point with band energies (4 atoms, 500 k-points, bands at 264 k-points): 23 s on 4 vCPUs (Intel Xeon).", "r²SCAN+rVV10 single point with density of states (4 atoms, 1,568 k-points): 48 s on 4 vCPUs (Intel Xeon).", "r²SCAN+rVV10+SOC single point with density of states (4 atoms, 1,568 k-points): 30 s on 16 vCPUs (Intel Xeon).", "Together these used 35 vCPU-minutes."]}}